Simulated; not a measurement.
{"formula": "RaAl2Si2O8", "space_group": "P-3", "property": "band gap", "method": {"name": "HSE06, without phonons or spin–orbit coupling, but for the values that name the coupling", "program": "dft"}, "notes": ["HSE06's band edges were sought on its k-mesh, at points where the ground state's bands lie at or near their edges, and where its own levels pointed to a narrower gap. So a place that symmetry doesn't fix is usually taken from those bands, and is only rough.", "The change that spin–orbit coupling makes to the gap is from HSE06 made self-consistent with it.", "Coordinates of k are in the reciprocal axes of the conventional cell.", "The remaining notes are on the crystal's structure and ground state.", "Nearly all the compounds of Ra from which the hull is built are copies of like elements' compounds, so a missing competing phase is likelier than usual."], "structure": {"cell": {"a": 5.35, "c": 7.894}, "sites": [["Ra", "1a", 0, 0, 0], ["Al", "2d", "1/3", "2/3", 0.297], ["Si", "2d", "1/3", "2/3", 0.7141], ["O", "2d", "1/3", "2/3", 0.5128], ["O", "6g", 0.0108, 0.4579, 0.7908]], "relaxed_in": "r²SCAN", "starting_structure": "a guess, made by putting other elements into another crystal's structure, with its cell estimated from like compounds, by learned potentials and a fit to DFT's volumes"}, "values": {"band_gap_eV": 6.43, "gap_type": "indirect, but nearly direct", "valence_top_at": "near k = (0.11, 0.06, 0.44)", "conduction_bottom_at": "Γ", "least_direct_gap_eV": 6.46, "least_direct_gap_at": "Γ", "band_gap_with_spin_orbit_eV": 6.43, "least_direct_gap_with_spin_orbit_eV": 6.45}, "ground_state": {"method": "r²SCAN", "program": "dft", "energy_above_hull_meV_per_atom": 0, "band_gap_eV": 5.32, "band_gap_with_spin_orbit_eV": 5.32, "magnetic_order": "none"}, "notes_on_the_results": {"on_the_method": {"known_error": "In our tests on 19 crystals other than halides to which it gave over 6 eV, HSE06 missed the measured gap, mostly an edge of absorption, by 0.65 eV on average, and was usually too narrow."}}, "run_times": {"this_property": ["HSE06 single point with band energies, 2 runs (13 atoms, bands at 1 k-point): 11 s (24 k-points) and 22 s (18 k-points) on 16 vCPUs (Intel Xeon).", "HSE06+SOC single point with band energies (13 atoms, 18 k-points, bands at 1 k-point): 96 s on 32 vCPUs (Intel Xeon).", "Together these used 60 vCPU-minutes."]}}